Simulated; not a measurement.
{"material": "amorphous Zr₀.₉Zn₀.₁O₁.₉ on GaN", "family": "amorphous insulators on GaN and silicon carbide", "design": {"channel": "GaN", "host": "Zr", "guest": "Zn", "share": 0.1, "nitrogen": 0}, "what": "one cell of amorphous Zr₀.₉Zn₀.₁O₁.₉", "formula": "Zn4Zr32O68", "method": "Quenched from the melt with the learned potential PET-MAD, which also gave the vibrations, and relaxed with its cell in r²SCAN (our DFT code). The gap with vibrations is from one snapshot, so its difference from the gap at rest is noisy. A gap is at Γ. It passes over one filled level for every 20 anions, and up to as many empty ones that are spread over fewer than ten atoms. The optical permittivity is from r²SCAN in VASP.", "check_against_measurements": {"summary": "Barriers for holes were compared with 18 photoemission values from three groups, mostly of simple oxides on GaN. A change of insulator within one group's values was 0.63 eV off, against 1.03 eV for predicting no change, but among the metal oxides alone it was hardly better than predicting no change. Barriers for electrons failed the same check (1.6 eV off, no better than no change), and oxynitrides, the interface's own dipole and the other properties are unchecked.", "properties": {"barrier for holes": {"bar": "missed, with an error in a change of 0.63 eV, where 0.5 was allowed and predicting no change gives 1.03", "least_change_taken_as_resolved": "0.65 eV"}}, "failed": {"barrier for electrons": "an error in a change of 1.63 eV, against a bar of 0.50 and 1.60 for predicting no change"}}, "known_limit": "Against 12 measured cases on GaN and SiC, ten of this method's conduction edges were within about 0.8 eV, as often high as low. MgO's was about 3 eV too low, and that of an oxide of Al and Ti 1.5 eV too high. So a change in the barrier for electrons between insulators was no better than predicting none.", "caveats": ["By our own rule, a cell is partly crystallised if its cations' strongest Bragg peak is over half a perfect crystal's. Glassy ones have 0.15 to 0.4 of it, and some lie between.", "The hybrid's gaps of these glasses can miss those of real films by about 2 eV either way. Silica's is 9.9 eV against a measured 8.9 (Afanas'ev and Stesmans, 2000), and MgO's barriers on GaN are 2.3 eV for holes and 0.1 for electrons, against a measured 1.2 and 2.8 (Supardan and colleagues, 2019)."], "quench_ps": 14.1, "partly_crystallised": false, "density_g_cm3": 5.242, "optical_permittivity_zz": 4.398, "gap_ev": {"r2scan": 4.258, "hse06": 5.374, "dielectric_dependent_pbe0": 5.922, "dielectric_dependent_pbe0_with_vibrations": 5.717}, "cations": {"Zn": {"anions_around": 4.5, "median_bond_angstrom": 2.011}, "Zr": {"anions_around": 6.469, "median_bond_angstrom": 2.129}}, "largest_force_left_ev_angstrom": 0.03, "structure_from_learned_potential": {"lattice_angstrom": [[11.109, 0.0, 0.0], [0.0, 11.109, 0.0], [0.0, 0.0, 11.109]], "sites_fractional": [["Zr", 0.2938, 0.5438, 0.3946], ["O", 0.6893, 0.0026, 0.4941], ["O", 0.11, 0.4368, 0.7761], ["Zr", 0.1363, 0.7517, 0.0451], ["O", 0.3117, 0.943, 0.7492], ["O", 0.7211, 0.2961, 0.077], ["O", 0.841, 0.4509, 0.8157], ["Zr", 0.4848, 0.2724, 0.4231], ["O", 0.7731, 0.0305, 0.9456], ["O", 0.4181, 0.5691, 0.2491], ["O", 0.019, 0.8655, 0.5527], ["O", 0.4739, 0.6101, 0.6333], ["O", 0.5234, 0.8422, 0.6063], ["O", 0.9947, 0.6228, 0.6664], ["Zr", 0.161, 0.0826, 0.0205], ["Zn", 0.3252, 0.085, 0.6437], ["Zr", 0.6906, 0.8625, 0.0064], ["O", 0.1475, 0.0673, 0.6065], ["Zr", 0.4823, 0.5702, 0.8227], ["Zr", 0.1605, 0.6286, 0.7916], ["O", 0.4957, 0.1266, 0.8473], ["Zr", 0.8417, 0.6452, 0.7804], ["Zr", 0.9897, 0.428, 0.915], ["O", 0.5542, 0.3804, 0.8176], ["O", 0.061, 0.1816, 0.141], ["O", 0.4953, 0.2471, 0.0519], ["O", 0.9863, 0.6115, 0.8976], ["Zr", 0.7576, 0.1036, 0.3491], ["O", 0.7868, 0.7655, 0.8934], ["O", 0.1195, 0.8021, 0.8682], ["O", 0.8082, 0.8091, 0.1411], ["O", 0.177, 0.7681, 0.6566], ["Zr", 0.1872, 0.2678, 0.2461], ["Zr", 0.9518, 0.8929, 0.2234], ["O", 0.1197, 0.6025, 0.3967], ["Zr", 0.7427, 0.433, 0.4086], ["O", 0.0176, 0.3428, 0.294], ["O", 0.3601, 0.7078, 0.425], ["Zr", 0.2311, 0.998, 0.374], ["Zn", 0.0654, 0.7026, 0.5229], ["O", 0.1937, 0.5833, 0.9808], ["Zn", 0.3186, 0.5442, 0.0962], ["Zr", 0.6459, 0.1655, 0.959], ["Zr", 0.0228, 0.5319, 0.2555], ["Zr", 0.1, 0.9243, 0.7203], ["O", 0.1686, 0.171, 0.3994], ["Zr", 0.9012, 0.1238, 0.8261], ["O", 0.3534, 0.388, 0.4822], ["O", 0.5476, 0.8191, 0.8966], ["Zr", 0.3512, 0.7562, 0.6167], ["Zr", 0.4353, 0.7545, 0.2468], ["Zr", 0.4351, 0.9556, 0.8791], ["Zr", 0.5873, 0.4213, 0.1332], ["O", 0.5718, 0.1131, 0.3135], ["O", 0.3389, 0.4565, 0.8053], ["O", 0.0225, 0.7026, 0.1752], ["O", 0.8558, 0.0577, 0.2092], ["O", 0.2491, 0.5694, 0.6028], ["O", 0.5897, 0.7995, 0.3778], ["O", 0.9368, 0.2512, 0.9593], ["O", 0.6548, 0.5909, 0.4265], ["O", 0.7985, 0.275, 0.3183], ["O", 0.5851, 0.7662, 0.1477], ["O", 0.623, 0.3304, 0.5393], ["O", 0.213, 0.4588, 0.2342], ["O", 0.8443, 0.8317, 0.3708], ["O", 0.4407, 0.1224, 0.5167], ["Zr", 0.5131, 0.9578, 0.4557], ["O", 0.2505, 0.2514, 0.0015], ["O", 0.9594, 0.4427, 0.0964], ["O", 0.5679, 0.0167, 0.054], ["O", 0.6662, 0.5773, 0.7349], ["O", 0.7832, 0.7571, 0.6286], ["O", 0.3272, 0.9206, 0.5098], ["O", 0.1046, 0.3571, 0.545], ["O", 0.3788, 0.2536, 0.2688], ["O", 0.0805, 0.0608, 0.8597], ["O", 0.9502, 0.2327, 0.6907], ["O", 0.2505, 0.0848, 0.2028], ["O", 0.8226, 0.4329, 0.5707], ["O", 0.4697, 0.5028, 0.0069], ["O", 0.7331, 0.2145, 0.7989], ["Zr", 0.0344, 0.1865, 0.5378], ["Zr", 0.3897, 0.2921, 0.8885], ["O", 0.3133, 0.2385, 0.7294], ["O", 0.3303, 0.0056, 0.0138], ["O", 0.4061, 0.9445, 0.2917], ["O", 0.9031, 0.0843, 0.4646], ["Zr", 0.4344, 0.1003, 0.1679], ["O", 0.2953, 0.7568, 0.1314], ["Zr", 0.9041, 0.2735, 0.1527], ["Zr", 0.2534, 0.3931, 0.6465], ["Zr", 0.6229, 0.6892, 0.572], ["Zn", 0.9831, 0.4504, 0.6281], ["O", 0.0697, 0.9271, 0.0815], ["O", 0.5854, 0.377, 0.3087], ["O", 0.0993, 0.9006, 0.3297], ["O", 0.3467, 0.6933, 0.8043], ["Zr", 0.8498, 0.9101, 0.5495], ["O", 0.6949, 0.5496, 0.1738], ["O", 0.8657, 0.5575, 0.3361], ["Zr", 0.7228, 0.707, 0.2734], ["Zr", 0.7011, 0.371, 0.7099], ["O", 0.9123, 0.9748, 0.7171]]}, "structure_after_r2scan": {"lattice_angstrom": [[11.502, -0.111, -0.045], [-0.111, 10.837, 0.117], [-0.045, 0.117, 10.852]], "sites_fractional": [["Zr", 0.282, 0.5483, 0.4067], ["O", 0.6882, 0.0084, 0.4999], ["O", 0.1163, 0.4372, 0.7872], ["Zr", 0.1412, 0.7498, 0.0491], ["O", 0.3133, 0.9425, 0.7478], ["O", 0.7295, 0.286, 0.0721], ["O", 0.8426, 0.451, 0.8154], ["Zr", 0.4773, 0.2877, 0.4239], ["O", 0.768, 0.0267, 0.9385], ["O", 0.4072, 0.5666, 0.2672], ["O", 0.0056, 0.8683, 0.5543], ["O", 0.4689, 0.6243, 0.6425], ["O", 0.5183, 0.856, 0.615], ["O", 0.9923, 0.618, 0.6619], ["Zr", 0.1693, 0.0812, 0.0119], ["Zn", 0.319, 0.0887, 0.6358], ["Zr", 0.6903, 0.8576, 0.0026], ["O", 0.1417, 0.076, 0.601], ["Zr", 0.4814, 0.6003, 0.8377], ["Zr", 0.1516, 0.637, 0.7864], ["O", 0.4973, 0.1182, 0.8377], ["Zr", 0.8386, 0.6429, 0.7737], ["Zr", 0.9894, 0.4361, 0.9209], ["O", 0.5791, 0.3525, 0.8579], ["O", 0.0719, 0.1852, 0.1266], ["O", 0.5053, 0.2387, 0.0563], ["O", 0.9838, 0.62, 0.8948], ["Zr", 0.7557, 0.093, 0.3419], ["O", 0.7783, 0.7577, 0.889], ["O", 0.123, 0.8085, 0.8688], ["O", 0.8081, 0.8072, 0.1359], ["O", 0.1727, 0.7786, 0.6472], ["Zr", 0.1974, 0.2666, 0.2325], ["Zr", 0.9525, 0.8885, 0.2174], ["O", 0.1162, 0.606, 0.399], ["Zr", 0.7393, 0.4305, 0.4057], ["O", 0.0209, 0.3214, 0.3071], ["O", 0.3497, 0.719, 0.4302], ["Zr", 0.23, 0.9866, 0.3634], ["Zn", 0.0565, 0.7099, 0.5167], ["O", 0.1881, 0.5806, 0.9824], ["Zn", 0.3177, 0.5394, 0.1002], ["Zr", 0.6471, 0.1654, 0.9445], ["Zr", 0.0181, 0.5244, 0.2648], ["Zr", 0.0928, 0.9334, 0.7159], ["O", 0.1788, 0.1633, 0.3909], ["Zr", 0.9025, 0.1322, 0.817], ["O", 0.351, 0.3922, 0.4933], ["O", 0.5419, 0.7893, 0.8964], ["Zr", 0.3459, 0.7698, 0.6218], ["Zr", 0.4363, 0.7504, 0.2535], ["Zr", 0.4382, 0.9436, 0.8746], ["Zr", 0.6025, 0.4124, 0.1189], ["O", 0.5764, 0.0992, 0.3051], ["O", 0.3664, 0.4515, 0.8038], ["O", 0.022, 0.6992, 0.1753], ["O", 0.8673, 0.0632, 0.201], ["O", 0.2487, 0.5754, 0.6143], ["O", 0.5826, 0.7989, 0.3888], ["O", 0.9335, 0.2528, 0.9565], ["O", 0.6586, 0.5928, 0.4287], ["O", 0.7962, 0.2707, 0.3156], ["O", 0.5871, 0.7658, 0.1553], ["O", 0.6133, 0.3489, 0.5418], ["O", 0.2074, 0.459, 0.2374], ["O", 0.8304, 0.8519, 0.3654], ["O", 0.4531, 0.1347, 0.525], ["Zr", 0.5139, 0.9706, 0.4573], ["O", 0.2694, 0.2533, 0.0181], ["O", 0.962, 0.4384, 0.1043], ["O", 0.5638, 0.004, 0.0409], ["O", 0.6589, 0.5733, 0.7383], ["O", 0.7744, 0.756, 0.623], ["O", 0.3288, 0.9384, 0.5109], ["O", 0.1136, 0.3684, 0.5417], ["O", 0.3795, 0.2457, 0.2694], ["O", 0.0798, 0.0708, 0.8545], ["O", 0.9617, 0.2359, 0.6754], ["O", 0.2538, 0.0739, 0.1955], ["O", 0.8209, 0.4232, 0.5706], ["O", 0.4708, 0.5092, 0.0166], ["O", 0.7406, 0.209, 0.78], ["Zr", 0.0386, 0.199, 0.5078], ["Zr", 0.4036, 0.2876, 0.8917], ["O", 0.3081, 0.232, 0.7408], ["O", 0.3342, 0.0028, 0.0043], ["O", 0.4061, 0.9397, 0.2922], ["O", 0.8998, 0.0887, 0.4618], ["Zr", 0.4356, 0.0928, 0.1616], ["O", 0.2969, 0.7542, 0.1363], ["Zr", 0.9087, 0.2568, 0.1533], ["Zr", 0.2512, 0.3922, 0.6622], ["Zr", 0.6122, 0.6985, 0.5705], ["Zn", 0.9795, 0.4363, 0.6296], ["O", 0.073, 0.9284, 0.0808], ["O", 0.5876, 0.3699, 0.2985], ["O", 0.0918, 0.8908, 0.3327], ["O", 0.3381, 0.7022, 0.8126], ["Zr", 0.8447, 0.9187, 0.5556], ["O", 0.6999, 0.5478, 0.1773], ["O", 0.8687, 0.5547, 0.3432], ["Zr", 0.717, 0.7106, 0.2768], ["Zr", 0.6949, 0.3772, 0.711], ["O", 0.9101, 0.9696, 0.7262]]}, "run_times": ["r²SCAN and HSE06 on the channel's crystal in our DFT code (4 atoms): 11 s on 16 vCPUs (Intel Xeon).", "melt, quench and vibrations of the glass with PET-MAD, 6 runs (104 atoms): 1,054 to 2,416 s each on 4 vCPUs (AMD EPYC, Intel Xeon).", "r²SCAN relaxation of the glass in our DFT code, 6 runs (104 atoms): 164 to 324 s each on 16 vCPUs (AMD EPYC, Intel Xeon).", "levels of the glass in our DFT code, once with HSE06 and twice with dielectric-dependent PBE0, 6 runs (104 atoms): 260 to 695 s each on 16 vCPUs (AMD EPYC, Intel Xeon).", "melt and quench of the insulator on the channel with PET-MAD, 10 runs (284 atoms): 1,395 to 2,410 s each on 16 vCPUs (AMD EPYC).", "r²SCAN relaxation of the stack in our DFT code, 10 runs (374 atoms): 320 to 895 s each on 16 vCPUs (AMD EPYC, Intel Xeon)."]}